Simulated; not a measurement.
{"formula": "CaLaGa3O7", "space_group": "P2_1", "property": "electric field gradients and quadrupole couplings", "method": {"name": "r²SCAN", "program": "dft", "known_error": "In our tests on 74 crystals, 83 quadrupole couplings of various elements lay typically 10% from the measured ones, and within 25% four times in five, though small ones can be far off."}, "notes": ["The gradients are for atoms at rest. Vzz is the tensor's principal value of largest size. A coupling is the size of eQVzz/h, for the isotope's tabulated quadrupole moment Q (Stone, IAEA, INDC(NDS)-0833, 2021). A site's number counts its element's sites in the structure's order.", "The remaining notes are on the crystal's structure and ground state.", "The gap in r²SCAN is typically 20 to 30% too narrow, by our tests."], "caution": "Some of these results are doubtful; see the notes after them.", "structure": {"cell": {"a": 5.274, "b": 7.948, "c": 7.948, "beta": 89.73}, "sites": [["Ca", "2a", 0.0275, 0, 0.4226], ["La", "2a", 0.0006, 0.1817, 0.9047], ["Ga", "2a", 0.463, 0.4862, 0.8848], ["Ga", "2a", 0.4714, 0.1989, 0.598], ["Ga", "2a", 0.495, 0.3421, 0.2401], ["O", "2a", 0.1877, 0.6973, 0.3864], ["O", "2a", 0.1958, 0.9766, 0.1085], ["O", "2a", 0.2769, 0.4154, 0.0751], ["O", "2a", 0.2997, 0.0092, 0.6778], ["O", "2a", 0.2992, 0.6898, 0.866], ["O", "2a", 0.3033, 0.3602, 0.7242], ["O", "2a", 0.309, 0.2285, 0.3968]], "relaxed_in": "r²SCAN", "starting_structure": "a guess, made by putting other elements into another crystal's structure, and relaxing or resizing it with learned potentials"}, "values": {"sites": {"Ca": {"Vzz_1e21_V_per_m2": -3.96, "asymmetry": 0.34, "isotope": "43Ca", "quadrupole_coupling_size_MHz": 3.91, "highest_NQR_line_MHz": 0.828}, "La": {"Vzz_1e21_V_per_m2": -16.0, "asymmetry": 0.65, "isotope": "139La", "quadrupole_coupling_size_MHz": 79.8, "highest_NQR_line_MHz": 16.4}, "Ga1": {"Vzz_1e21_V_per_m2": -6.94, "asymmetry": 0.62, "Vzz_axis": "towards a neighbouring O", "isotope": "69Ga", "quadrupole_coupling_size_MHz": 28.7, "highest_NQR_line_MHz": 15.2}, "Ga2": {"Vzz_1e21_V_per_m2": -6.78, "asymmetry": 0.35, "Vzz_axis": "towards a neighbouring O", "isotope": "69Ga", "quadrupole_coupling_size_MHz": 28.0, "highest_NQR_line_MHz": 14.3}, "Ga3": {"Vzz_1e21_V_per_m2": 1.79, "asymmetry": 0.8, "Vzz_axis": "at 87° to its shortest bond (to O)", "isotope": "69Ga", "quadrupole_coupling_size_MHz": 7.39, "highest_NQR_line_MHz": 4.07}, "O1": {"Vzz_1e21_V_per_m2": 6.35, "asymmetry": 0.04, "isotope": "17O", "quadrupole_coupling_size_MHz": 3.93, "highest_NQR_line_MHz": 1.18}, "O2": {"Vzz_1e21_V_per_m2": 6.96, "asymmetry": 0.22, "isotope": "17O", "quadrupole_coupling_size_MHz": 4.31, "highest_NQR_line_MHz": 1.28}, "O3": {"Vzz_1e21_V_per_m2": -4.35, "asymmetry": 0.69, "isotope": "17O", "quadrupole_coupling_size_MHz": 2.69, "highest_NQR_line_MHz": 0.749}, "O4": {"Vzz_1e21_V_per_m2": -4.6, "asymmetry": 0.9, "isotope": "17O", "quadrupole_coupling_size_MHz": 2.85, "highest_NQR_line_MHz": 0.767}, "O5": {"Vzz_1e21_V_per_m2": -4.88, "asymmetry": 0.69, "isotope": "17O", "quadrupole_coupling_size_MHz": 3.02, "highest_NQR_line_MHz": 0.841}, "O6": {"Vzz_1e21_V_per_m2": -4.22, "asymmetry": 0.94, "isotope": "17O", "quadrupole_coupling_size_MHz": 2.61, "highest_NQR_line_MHz": 0.698}, "O7": {"Vzz_1e21_V_per_m2": -5.67, "asymmetry": 0.77, "isotope": "17O", "quadrupole_coupling_size_MHz": 3.51, "highest_NQR_line_MHz": 0.964}}}, "ground_state": {"method": "r²SCAN", "program": "dft", "energy_above_hull_meV_per_atom": 0, "magnetic_order": "none"}, "notes_on_the_results": {"notes": ["By Löwdin's projections, Ga1's p orbital along the axis of Vzz holds 0.47 electrons, and the two across it 0.43 each on average; Ga2's p orbital along the axis of Vzz holds 0.46 electrons, and the two across it 0.43 each on average; Ga3's p orbital along the axis of Vzz holds 0.43 electrons, and the two across it 0.43 each on average. These counts move charge from anions to cations, so they compare only between sites with like neighbours, and to about 0.03 electron. In our tests an imbalance of under 0.2 electron followed the gradient poorly.", "Where the asymmetry is near 1, Vzz's sign and axis say little.", "The remaining notes are on the crystal's structure and ground state.", "Learned potentials relaxed some other structures of this formula and put them higher, and DFT didn't calculate them, so one may still be lower."]}, "run_times": {"this_property": ["r²SCAN single point with electric field gradients (24 atoms, 126 k-points): 20 s on 16 vCPUs (AMD EPYC).", "r²SCAN single point (24 atoms, 126 k-points): 28 s on 16 vCPUs (AMD EPYC).", "Together these used 13 vCPU-minutes."]}}